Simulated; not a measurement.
{"formula": "MnNb2O6", "space_group": "Pbcn", "property": "relaxed structure and ground state", "method": {"name": "revPBE+D3", "program": "dft", "in_general": "The crystal is relaxed with density functional theory in a plane-wave PAW code, using revPBE+D3, with spin. That is revPBE, a GGA functional, with the D3(BJ) correction for dispersion forces. DFT starts from a learned potential's guess (PET-MAD or PET-OMat) where that lies near the starting structure, and from the starting structure too where the guess goes far. A few collinear magnetic orders are tried wherever a moment survives, and the relaxation keeps the starting symmetry unless such an order lowers it. All this is at 0 K, for perfectly ordered crystals, without zero-point energy, spin–orbit coupling or a Hubbard U."}, "caution": "Some of these results are doubtful; see the notes after them.", "structure": {"cell": {"a": 14.372, "b": 5.78, "c": 5.073}, "sites": [["Mn", "4c", 0, 0.1744, 0.25], ["Nb", "8d", 0.1616, 0.3188, 0.7548], ["O", "8d", 0.0813, 0.1164, 0.908], ["O", "8d", 0.0965, 0.3979, 0.4346], ["O", "8d", 0.2447, 0.3746, 0.0839]], "relaxed_in": "revPBE+D3", "starting_structure": "a measured one from the Crystallography Open Database", "before_relaxation": {"space_group": "Pbcn", "cell": {"a": 14.424, "b": 5.761, "c": 5.084}, "sites": [["Mn", "4c", 0, 0.1903, 0.25], ["Nb", "8d", 0.1616, 0.3206, 0.7478], ["O", "8d", 0.0846, 0.1178, 0.9014], ["O", "8d", 0.0973, 0.3976, 0.4363], ["O", "8d", 0.2445, 0.3752, 0.0819]]}}, "values": {"volume_Å3_per_atom": 11.71, "density_g_per_cm3": 5.31, "formation_energy_eV_per_atom": -2.356, "band_gap_eV": 1.6, "least_direct_gap_eV": 1.6, "magnetic_order": "antiferromagnetic", "net_spin_moment_μB_per_formula_unit": 0.0, "largest_atomic_spin_moment_μB": 4.0}, "measured": ["Measured at an unlisted temperature: a = 14.424 Å, b = 5.761 Å and c = 5.084 Å (Weitzel, Zeitschrift für Kristallographie 144, 238, 1976; COD 8103682). The relaxed volume is 0.2% smaller. In the measured cell, the relaxed fractional coordinates put every atom within 0.10 Å of its measured place."], "notes_on_the_results": {"notes": ["Relaxed MnNb₂O₆: space group Pbcn, 36 atoms in the primitive cell, 11.71 Å³ per atom, 5.31 g/cm³", "Neighbours: Mn has 6 O (2 at 2.11, 2 at 2.12 and 2 at 2.20 Å) [MnO₆ octahedron, angles 80 to 105°]. Nb has 6 O at 1.82 to 2.31 Å [NbO₆ octahedron, uneven bonds, angles 76 to 105°]. O1 has 1 Nb at 1.82 Å and 2 Mn at 2.12 and 2.20 Å. O2 has 2 Nb at 1.93 and 2.09 Å and 1 Mn at 2.11 Å. O3 has 3 Nb (1 at 1.95, 1 at 2.08 and 1 at 2.31 Å). The shortest Mn–Mn distance is 3.24 Å, Nb–Nb 3.29 Å and Mn–Nb 3.52 Å.", "Formation energy: −2.356 eV per atom, from antiferromagnetic γ-Mn (space group I4/mmm, not its usual form), bcc Nb (space group Im-3m) and O₂ molecules.", "D3's coefficients for Mn aren't steady in this crystal. As its lengths go from 85% to 102%, their change moves D3's energy by 88 meV per atom, by the program s-dftd3. In our tests of HSE06+D3, crystals in which it moved by over 8 meV per atom typically came out 2% larger in volume than in r²SCAN+rVV10, and others 3% smaller. So this cell and its energy may be false.", "Magnetism: antiferromagnetic, with no net moment. Spins are opposed in all of the Mn–Mn pairs at 3.24 Å and in all at 4.54 Å. The spins form alternating (101) layers, 2.4 Å apart. The moments within atomic spheres, whose radii are about 0.4 of each atom's shortest bond and so grow with it, are Mn ±4.00 μB.", "This is the lowest state found from 11 collinear starts. On the structure relaxed from parallel spins, rougher runs with fewer k-points give the states these energies in meV per Mn, by the share of Mn–Mn pairs that are opposed: this order (all at 3.26 Å, all at 4.52 Å, none at 5.78 Å and none at 7.66 Å), −11.4; all at 3.26 Å, all at 4.52 Å, none at 5.78 Å and half at 7.66 Å, −11.2; all at 3.26 Å, all at 4.52 Å, none at 5.78 Å and all at 7.66 Å, −10.6; all at 3.26 Å, none at 4.52 Å, all at 5.78 Å and half at 7.66 Å, −9.5; parallel, 0. With each relaxed and with the full k-points, this state lies 12.2 meV per Mn below parallel spins. The list leaves out further states, from −9.4 up.", "Band gap (revPBE+D3): 1.60 eV, direct, at a point near k = (0, 0, 0.39). The valence bands are as high at the zone-boundary point k = (0.5, 0, 0.5), to within 0.01 eV. The conduction bands are as low at Γ, to within 0.01 eV. Here k is in the reciprocal axes of the conventional cell."], "on_the_method": {"caveats": ["D3's coefficients for Mn aren't steady in this crystal. As its lengths go from 85% to 102%, their change moves D3's energy by 88 meV per atom, by the program s-dftd3. In our tests of HSE06+D3, crystals in which it moved by over 8 meV per atom typically came out 2% larger in volume than in r²SCAN+rVV10, and others 3% smaller. So this cell and its energy may be false.", "D3's coefficients change steeply with this crystal's size, which may have given it a false cell, energy, modulus or magnetic order."]}}, "run_times": {"this_calculation": ["The learned potential PET-OMat, first guess at the structure, which DFT may not use (36 atoms): 9 s on 4 vCPUs (AMD EPYC).", "revPBE+D3 single point, 8 runs (36 atoms, spin-polarised): from 14 s to 36 s (both of those: 18 k-points, light settings) on 4 vCPUs, summing to 3.5 min.", "revPBE+D3 single point, 8 runs (spin-polarised): from 17 s (72 atoms, 8 k-points, light settings) to 64 s (72 atoms, 12 k-points, light settings) on 16 vCPUs, summing to 4.7 min.", "revPBE+D3 relaxation, 2 runs (36 atoms, 24 k-points, spin-polarised, 7 steps): 27 to 58 s each on 16 vCPUs.", "revPBE+D3 single point with band energies, 2 runs (36 atoms, 100 k-points, spin-polarised): 79 s (bands at 48 k-points) and 2.4 min (bands at 30 k-points) on 16 vCPUs (Intel Xeon).", "s-dftd3, D3 dispersion energies at several volumes (36 atoms): 1 s on 4 vCPUs (Intel Xeon).", "Together these used 2.9 vCPU-hours."]}}